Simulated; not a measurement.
{"formula": "GdMgIn", "space_group": "P-62m", "property": "orbital make-up of the electronic states", "method": {"name": "r²SCAN, with Löwdin's projections of the states", "program": "our DFT code", "known_error": "In our tests on 61 crystals, our DFT code and VASP agreed within 0.05 eV on a centre and 1 point on a share nine times in ten, but another choice of orbitals often changes a share by 10 to 60% of itself, and typically moves a centre by 0.1 eV, or by 0.3 for an early metal's d and 0.7 for a metal's p."}, "notes": ["Our DFT code projects the states on free atoms' orbitals, made orthogonal by Löwdin's method, and our own script averages over energy, so counts and shares are approximate.", "A shell's centre is the mean energy of the middle 80% of its filled states, over all its element's atoms, and its marks are the means around their 10% and 90% points. Its count includes its share of the bonds, so a formally empty shell has one too.", "r²SCAN puts Gd's filled 4f states about 3 eV too high, and its empty ones too low.", "Energies are from the Fermi level, and states are counted down to −12 eV, or −17 for Gd 5d, In 5s and In 5p. A shell may have gaps between its marks, so its centre is a mean and needn't be a level. Weight in a distant band can pull a mark far out, and the centre too.", "Densities of states are of both spins, and are converged to about 5%, except beside narrow peaks and in dips. Those at the Fermi level are averaged over about 0.1 eV, so beside a steep edge they take in its tail.", "The rest of the states lies in shells that aren't named, such as most elements' outer s, or in no orbital, as between the atoms. Most metals' empty p shells aren't projected on, so their neighbours' counts and shares take in part of that weight.", "The d shell of Gd is wide enough to take in part of the neighbours' states, so its weight in the filled states and at the Fermi level can be too high.", "These states are calculated without spin–orbit coupling, which would split Gd 4f and In 5p.", "The remaining notes are on the crystal's structure and ground state.", "r²SCAN can choose the wrong magnetic order in a metal."], "caution": "The crystal's structure or ground state is in some doubt; see the notes after the results.", "structure": {"cell": {"a": 7.581, "c": 4.692}, "sites": [["Gd", "3f", 0.4322, 0, 0], ["Mg", "3g", 0.7586, 0, 0.5], ["In", "1a", 0, 0, 0], ["In", "2d", "1/3", "2/3", 0.5]], "relaxed_in": "r²SCAN", "starting_structure": "a calculated one from the Materials Project"}, "values": {"filled_shells": {"Gd 5d": {"electrons_per_atom": 2.2, "centre_eV": -1.81, "lower_mark_eV": -5.2, "upper_mark_eV": -0.5}, "Gd 4f": {"electrons_per_atom": 7.0, "centre_eV": -5.94, "lower_mark_eV": -6.0, "upper_mark_eV": -5.9}, "In 5s": {"electrons_per_atom": 1.3, "centre_eV": -5.89, "lower_mark_eV": -7.1, "upper_mark_eV": -3.1}, "In 5p": {"electrons_per_atom": 3.1, "centre_eV": -1.88, "lower_mark_eV": -4.0, "upper_mark_eV": -0.7}}, "states_at_the_fermi_level_per_eV_per_atom": 0.15, "mean_states_per_eV_per_atom_in_ranges_from_the_fermi_level": {"−1.5 to 0 eV": 0.64, "−0.3 to 0 eV": 0.14, "0 to 0.3 eV": 0.36, "0 to 1.5 eV": 2.11}, "shares_at_the_fermi_level_percent": {"Gd 5d": 60, "In 5p": 26, "Gd 4f": 3, "In 5s": 1, "the rest": 10}, "states_at_the_fermi_level_per_eV_per_atom_of_its_element": {"Gd 5d": 0.26, "Gd 4f": 0.014, "In 5s": 0.002, "In 5p": 0.11}}, "ground_state": {"method": "r²SCAN", "program": "our DFT code", "energy_above_hull_meV_per_atom": 0, "magnetic_order": "antiferromagnetic"}, "notes_on_the_results": {"notes": ["Within 1.5 eV of the Fermi level the density of states, per eV and atom and averaged over about 0.1 eV, is highest (8.39) at +1.20 eV. It stays above half of that from +1.07 to +1.33 eV. Within 1.5 eV of the Fermi level it is lowest (0.12) at −0.05 eV.", "The remaining notes are on the crystal's structure and ground state.", "In its magnetic order, a distortion strains the crystal by up to 0.2% and shifts atoms by up to 0.01 Å, which is averaged out in the structure that is given."]}, "run_times": {"this_property": ["Our DFT code, r²SCAN single point with density of states (18 atoms, 120 k-points, 630-point k-mesh for the density of states, spin-polarised): 2.8 min on 16 vCPUs (AMD EPYC)."]}}